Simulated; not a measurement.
{"formula": "Zr2AlB2", "space_group": "Cmmm", "property": "plasma frequency and Fermi velocity", "method": {"name": "r²SCAN", "program": "The DFT code and BoltzTraP2 26.3.1", "known_error": "In our tests on 28 metals, its plasma frequencies missed the measured ones by 13% in the median and were mostly too high, most of all in the magnets Fe and FeSn, at 1.7 and 2.6 times the measured."}, "notes": ["BoltzTraP2 interpolated the bands from 1277 irreducible k-points. The sums over the Fermi surface are at 300 K, without spin–orbit coupling. The plasma frequency is Drude's, unscreened. All electrons are taken to have one mean free path λ, which isn't calculated. Correlations that make electrons heavier are left out."], "values": {"plasma_frequency_eV": 3.72, "rms_fermi_velocity_1e5_m_per_s": 5.47, "resistivity_times_mean_free_path_1e-16_ohm_m2": 20.4, "lowest_plasma_frequency_eV": 3.11, "highest_plasma_frequency_eV": 4.36, "resistivity_times_mean_free_path_along_best_axis_1e-16_ohm_m2": 14.5, "resistivity_times_mean_free_path_along_worst_axis_1e-16_ohm_m2": 28.0}, "structure": {"cell": {"a": 3.187, "b": 11.961, "c": 3.593}, "sites": [["Zr", "4i", 0, 0.1399, 0], ["Al", "2c", 0.5, 0, 0.5], ["B", "4j", 0, 0.2861, 0.5]], "relaxed_in": "r²SCAN", "starting_structure": "a calculated one from the Open Quantum Materials Database"}, "ground_state": {"method": "r²SCAN", "program": "dft", "energy_above_hull_meV_per_atom": 80, "magnetic_order": "none"}, "notes_on_the_results": {"notes": ["The plasma frequency is 4.36 eV along c, 3.57 along a and 3.11 along b, with a root mean square of 3.72. On their own k-mesh, these sums have 0.24 states per eV and atom at the Fermi level.", "The resistivity times λ is 14.5 × 10⁻¹⁶ Ω m² along c, 23.6 along a and 28.0 along b, with a harmonic mean of 20.4."]}, "run_times": {"this_property": ["r²SCAN single point with band energies, 4 runs (5 atoms, 672 k-points): from 13 s (bands at 190 k-points) to 19 s (bands at 484 k-points) on 4 vCPUs (Intel Xeon), summing to 66 s.", "r²SCAN single point with band energies (5 atoms, 672 k-points, bands at 1,277 k-points): 13 s on 16 vCPUs (Intel Xeon).", "BoltzTraP2, band interpolation and Boltzmann transport, 3 runs (5 atoms, 4 bands): from 5 s (190 irreducible k-points) to 11 s (1,277 irreducible k-points) on 4 vCPUs (AMD EPYC), summing to 22 s.", "Together these used 9.3 vCPU-minutes."]}}